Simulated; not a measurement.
{"formula": "Tl3CeBr6", "space_group": "P2_1/c", "property": "refractive index and optical absorption", "method": {"name": "r²SCAN+U by independent particles, moved to HSE06's gap, without excitons, local fields, phonons or spin–orbit coupling", "program": "dft", "known_error": "We have no test on magnets, and in our tests on 54 other crystals with direct gaps over 1.2 eV, it missed the refractive index measured below the gap by 3% on average."}, "notes": ["Spin–orbit coupling, which is left out, splits a partly filled f shell, and may change the gap and this spectrum markedly.", "The onsets share the error of HSE06's gap. We have no test on such magnets, and in our tests on 44 magnetic insulators of 3d metals HSE06 missed the measured gap by 0.7 eV on average.", "Coordinates of k are in the reciprocal axes of the conventional cell.", "The remaining notes are on the crystal's structure and ground state.", "In our tests on UO₂, CeO₂ and CeF₃, the gap in r²SCAN+U was about 1 to 3 eV too narrow (against the measured gaps in Chen and Kaltsoyannis, J. Phys. Chem. C 126, 11426, 2022; Lukens et al., Chemical Science, 2023; and Itoh et al., Journal of Luminescence, 2009).", "r²SCAN+U can choose the wrong magnetic order, or give one to a crystal that really has none."], "caution": "Some of these results are doubtful; see the notes after them.", "values": {"refractive_index_at_long_wavelengths": 1.85, "electronic_permittivity": 3.42, "refractive_index_at_589_nm": 1.89, "refractive_index_at_589_nm_by_polarisation": {"at 10° from c": 1.86, "at 21° from a": 1.89, "along b": 1.91}, "birefringence_at_long_wavelengths": 0.044, "birefringence_at_589_nm": 0.048, "abbe_number": 34, "onset_of_direct_absorption_at_1_per_μm_eV": 5.4, "onset_above_band_gap_eV": 1.06, "onset_of_direct_absorption_at_10_per_μm_eV": 6.48, "direct_absorption_at_589_nm_per_μm": 0, "efficiency_of_an_ideal_solar_cell_0.5_μm_thick_by_direct_absorption_percent": 0.0}, "structure": {"cell": {"a": 7.733, "b": 8.691, "c": 13.078, "beta": 121.07}, "sites": [["Tl", "2a", 0, 0, 0], ["Tl", "4e", 0.1964, 0.0901, 0.7348], ["Ce", "2d", 0.5, 0, 0.5], ["Br", "4e", 0.1354, 0.1651, 0.4499], ["Br", "4e", 0.2629, 0.7161, 0.4177], ["Br", "4e", 0.4147, 0.0664, 0.2594]], "relaxed_in": "r²SCAN+U (U = 1 eV on Ce)", "starting_structure": "a calculated one from the Open Quantum Materials Database"}, "ground_state": {"method": "r²SCAN+U", "program": "dft", "energy_above_hull_meV_per_atom": 27, "magnetic_order": "ferromagnetic", "kind_of_order_is_decided_in_this_method": false}, "notes_on_the_results": {"notes": ["Every transition is moved up by 2.25 eV, which makes the least direct gap 4.38 eV, as in HSE06. The band gap in HSE06 is 4.34 eV, and without a phonon or the flip of a spin nothing is absorbed between the two.", "The transition across r²SCAN+U's least direct gap, at the zone-boundary point k = (0.5, 0.5, −0.5), is forbidden or nearly so: its Kane energy 2|p|²/m is under 0.01 eV. The first transition at that point whose mean Kane energy is 1 eV or more lies 2.59 eV higher.", "Direct absorption that is under 1 per μm, but can still matter in a thick piece, begins at the least direct gap of 4.38 eV.", "The polarisations' onsets lie close together: their spread, from where one reaches 1 per μm to where all do, is 0.03 eV.", "Up to 11 eV, the mean ε₂, smoothed by 0.1 eV, has a peak of 8.3 at 7.6 eV.", "The shift exceeds the gap that it corrects, so the strength of the absorption near the edge is uncertain. Where that absorption is strong, the index is uncertain too, even at long wavelengths. In a magnet one shift for all transitions is crude, and those within an ion's own shell, which colour many such crystals, are missing. With Tl, spin–orbit coupling could lower the edge by anything from almost nothing to about 1.2 eV, and no value from this spectrum is corrected for that. If p, d or f levels of Tl form a band edge, spin–orbit coupling mixes them, which can brighten a weak or forbidden transition, though not one that parity forbids. r²SCAN+U misplaces the f levels of Ce, so the transitions from or to them are unreliable.", "The remaining notes are on the crystal's structure and ground state.", "The magnetic order is undecided, since the lowest states are too close to rank with confidence. The spins lie 7.7 Å or more apart and hardly couple, so they would be paramagnetic at all but the lowest temperatures."]}, "run_times": {"this_property": ["HSE06 single point with band energies (20 atoms, 12 k-points, bands at 6 k-points, spin-polarised): 12 min on 32 vCPUs (Intel Xeon).", "r²SCAN+U single point with independent-particle optics, 2 runs (20 atoms, 60 k-points, spin-polarised): 3.1 min (1 k-point for the optics, 66 empty bands) and 90 min (151 empty bands, k·p interpolation between the k-points) on 16 vCPUs (Intel Xeon).", "Together these used 31 vCPU-hours."]}}